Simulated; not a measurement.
{"formula": "Sr(NO3)2", "space_group": "Pa-3", "property": "the electronic and static permittivities, Born charges and optical vibrations at Γ", "method": {"name": "the dielectric response, starting from the crystal as relaxed in PBEsol", "program": "our DFT code", "run_in": "PBEsol", "as_run": ["Our DFT code calculated the response to a field and the vibrations at Γ by perturbation theory in PBEsol, for the relaxed crystal."], "by_quantity": ["birefringence: PBEsol, of the electrons alone, at long wavelengths; in size", "refractive index: PBEsol, of the electrons alone, at long wavelengths"], "in_general": "Perturbation theory gives the electronic permittivity and, except in most magnets, the Born charges. Where it can't take the ground state's functional, another stands in. Harmonic vibrations give the ions' part. Against measurements, r²SCAN's electronic permittivity was typically 5% off (HSE06's 2%), at worst 31% high or 66% low, and the top frequency 3%. Across 120 crystals, r²SCAN's static permittivity was typically 4% off below 20, and 21% above. Our DFT code gives the electrons' response and force constants. A repeat uses VASP. Our own scripts take slopes where runs give only forces or Berry phases, impose symmetry and sum rules, find the modes, and apply Gonze and Lee's formulas."}, "notes": ["Our DFT code calculated the response to a field and the vibrations at Γ by perturbation theory in PBEsol, for the relaxed crystal."], "structure": {"cell": {"a": 7.749}, "sites": [["Sr", "4a", 0, 0, 0], ["N", "8c", 0.3405, 0.3405, 0.3405], ["O", "24d", 0.0276, 0.7309, 0.7797]], "relaxed_in": "PBEsol", "starting_structure": "a measured one from the Crystallography Open Database"}, "values": {"electronic_permittivity": 2.61, "static_permittivity": 6.3, "refractive_index": 1.616, "birefringence": 0, "lowest_optical_vibration_at_Γ_in_cm⁻¹": 60, "highest_vibration_at_Γ_without_the_longitudinal_shift_in_cm⁻¹": 1442, "highest_vibration_at_Γ_with_the_longitudinal_shift_in_cm⁻¹": 1461}, "notes_on_the_results": {"notes": ["Electronic permittivity ε∞, with the ions held: 2.61. Well below the gap and above the vibrations, the mean gives a refractive index of 1.616.", "Born charges in e, as means over directions: Sr +2.52 (principal values +2.11, +2.73 and +2.73), N +1.91 (principal values +0.19, +2.77 and +2.77), O −1.06 (principal values −1.86, −0.99 and −0.32).", "Static permittivity, with the ions free and the cell held: 6.34. Of the 3.73 that the ions add to the mean, 1.51 comes from the vibration at 152 cm⁻¹ (kinetic energy 52% O, 35% Sr and 13% N), 0.83 from that at 110 cm⁻¹ (49% Sr and 48% O) and 0.53 from that at 111 cm⁻¹ (59% O and 32% Sr). The lowest vibration that adds 0.1 or more is at 60 cm⁻¹ (50% O, 40% Sr and 10% N), and adds 0.22. The polar vibrations' mean frequency, weighted by what each adds and taken over inverse squares, is 120 cm⁻¹.", "Optical vibrations at Γ, without the longitudinal shift, run from 60 to 1442 cm⁻¹, and number 105. The lowest one's kinetic energy is 50% O, 40% Sr and 10% N, and the highest one's 70% N and 30% O. With the field that a long polar wave brings, the highest frequency in any direction is 1461 cm⁻¹."]}, "run_times": {"this_calculation": ["Our DFT code, PBEsol DFPT Γ-point phonons, permittivity and Born charges with their ground state (36 atoms, 3×3×3 k-mesh): 2.3 min on 16 vCPUs (Intel Xeon)."]}}